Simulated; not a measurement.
{"formula": "PbSe", "space_group": "Fm-3m", "property": "an insulator's gap by GW with its levels iterated, and r²SCAN's screening held", "method": {"name": "evGW₀, starting from the crystal as relaxed in r²SCAN+rVV10", "program": "VASP 6.6.1; our DFT code", "as_run": ["evGW₀, by VASP on top of our DFT code's G₀W₀, on the structure that r²SCAN+rVV10 relaxed in our DFT code, without spin–orbit coupling or phonons. The levels in G are iterated, while the orbitals and the screening stay r²SCAN's."], "by_quantity": ["band gap, least direct gap: evGW₀"], "in_general": "The quasiparticle levels are put back into the Green's function until they reproduce themselves, while the orbitals and the screening stay r²SCAN's. That suits s and p semiconductors, and fails where r²SCAN's bands are poor. Spin–orbit coupling and phonons are left out. On nine simple solids it missed measured gaps, with phonons' effect removed, by 0.1 eV on average and 0.4 at worst. Our DFT code calculates the first step and VASP the further cycles. Our own scripts extrapolate the first step in plane waves and k-points, add the cycles' change, and interpolate onto denser bands."}, "notes": ["evGW₀, by VASP on top of our DFT code's G₀W₀, on the structure that r²SCAN+rVV10 relaxed in our DFT code, without spin–orbit coupling or phonons. The levels in G are iterated, while the orbitals and the screening stay r²SCAN's.", "Convergence: the first step is our DFT code's, extrapolated in its k-mesh and basis. What the cycles add to it is VASP's, on 27 k-points with the screening cut off at 100 eV. The numerical error is about ±0.15 eV, its largest part from the first step's extrapolations.", "Spin–orbit coupling on Pb can narrow the gap by tenths of an eV or more where its p or d states form a band edge, above all a degenerate one."], "values": {"band_gap_by_evGW₀_in_eV": 0.93, "least_direct_gap_by_evGW₀_in_eV": 0.93}, "structure": {"cell": {"a": 6.14}, "sites": [["Pb", "4a", 0, 0, 0], ["Se", "4b", 0.5, 0.5, 0.5]], "relaxed_in": "r²SCAN+rVV10", "starting_structure": "a measured one from the Crystallography Open Database"}, "notes_on_the_results": {"notes": ["Band gap by evGW₀: 0.93 eV, direct, at L.", "Between the two edge states r²SCAN gives a gap of 0.60 eV, one step of GW from it gives 0.87 and evGW₀ gives 0.93.", "One step keeps only the share Z of the correction, 0.76 at the top and 0.78 at the bottom, and iterating the levels restores part of the rest."], "on_the_method": {"caveats": ["The numerical error is about ±0.15 eV, its largest part from the first step's extrapolations."], "uncertainty_of_the_calculation": {"band gap": "0.15 eV"}}}, "run_times": {"this_calculation": ["Our DFT code, G₀W₀@r²SCAN quasiparticle energies with their ground state, 6 runs (2 atoms): from 2 s (2×2×2 k-mesh, 146 bands, 100 eV screening cutoff) to 3.2 min (2×2×2 k-mesh, 1,951 bands, 600 eV screening cutoff) on 4 vCPUs (Intel Xeon), summing to 6.0 min.", "Our DFT code, r²SCAN+rVV10 single point with band energies, 2 runs (2 atoms, 7×7×7 k-mesh): 2 s (bands at 24 k-points) and 2 s (bands at 3 k-points) on 4 vCPUs (Intel Xeon)."]}}